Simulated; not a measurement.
{"formula": "BiOBr", "space_group": "P4/nmm", "property": "relaxed structure and ground state", "method": {"name": "PBE0", "program": "dft", "in_general": "The crystal is relaxed with density functional theory in a plane-wave PAW code, using PBE0, a hybrid functional with a quarter of exact exchange, with spin. DFT starts from a learned potential's guess (PET-MAD or PET-OMat) where that lies near the starting structure, and from the starting structure too where the guess goes far. A few collinear magnetic orders are tried wherever a moment survives, and the relaxation keeps the starting symmetry unless such an order lowers it. All this is at 0 K, for perfectly ordered crystals, without zero-point energy, spin–orbit coupling, a Hubbard U or long-range dispersion forces. Here r²SCAN relaxes each crystal first and searches its magnetic orders. PBE0 then relaxes it again on a coarser k-mesh, and its energy is corrected to the usual mesh by the change that r²SCAN shows between the two. In HSE06, where we tested it, that leaves an error of about 2 meV per atom in an insulator, and up to 20 in a metal. Where both functionals give a crystal no moments and a gap of over 0.15 eV, and r²SCAN shows that the coarser mesh displaces its structure, that is corrected in the same way.", "caveats": ["Spin–orbit coupling, which is left out, may narrow this gap. In our tests on 266 insulators with bismuth, pooled over methods from PBE and r²SCAN to hybrids and G₀W₀, it took 0.45 eV off the gap in the median, and up to 1.7."]}, "values": {"volume_Å3_per_atom": 23.3, "density_g_per_cm3": 7.24, "formation_energy_eV_per_atom": -1.123, "band_gap_eV": 3.96, "least_direct_gap_eV": 4.43, "magnetic_order": "none"}, "structure": {"origin_choice": 2, "cell": {"a": 3.905, "c": 9.169}, "sites": [["Bi", "2c", 0.25, 0.25, 0.1355], ["O", "2a", 0.75, 0.25, 0], ["Br", "2c", 0.25, 0.25, 0.6905]], "relaxed_in": "PBE0", "starting_structure": "a measured one from the Crystallography Open Database", "before_relaxation": {"space_group": "P4/nmm", "origin_choice": 2, "cell": {"a": 3.916, "c": 8.077}, "sites": [["Bi", "2c", 0.25, 0.25, 0.154], ["O", "2a", 0.75, 0.25, 0], ["Br", "2c", 0.25, 0.25, 0.653]]}}, "measured": ["Measured at an unlisted temperature: a = 3.916 Å and c = 8.077 Å (Wyckoff, Crystal Structures, volume 1, 1963; COD 9009161). The relaxed volume is 12.9% larger. In the measured cell, the relaxed fractional coordinates put every atom within 0.31 Å of its measured place."], "notes_on_the_results": {"notes": ["Relaxed BiOBr: space group P4/nmm, 6 atoms in the primitive cell, 23.30 Å³ per atom, 7.24 g/cm³", "Neighbours: Bi has 4 O at 2.31 Å and 4 Br at 3.19 Å. O has 4 Bi at 2.31 Å. Br has 4 Bi at 3.19 Å. The shortest Bi–Bi distance is 3.71 Å.", "The strongest bonds, judged by their lengths, form layers, and the shortest contact between those is Br–Br at 4.45 Å.", "Formation energy: −1.123 eV per atom, from rhombohedral Bi (space group R-3m), O₂ molecules and solid Br₂ (space group Cmce).", "Magnetism: no moments.", "r²SCAN had relaxed the crystal to 21.94 Å³ per atom.", "Band gap (PBE0): 3.96 eV, indirect, from a point near k = (0.38, 0, 0.5) to Z. The least direct gap is 4.43 eV, at Z. Spin–orbit coupling, which is left out, may narrow this gap. In our tests on 266 insulators with bismuth, pooled over methods from PBE and r²SCAN to hybrids and G₀W₀, it took 0.45 eV off the gap in the median, and up to 1.7. On this structure r²SCAN's gap is 2.77 eV, and its least direct gap is 3.18 eV. Here k is in the reciprocal axes of the conventional cell."]}, "run_times": {"this_calculation": ["r²SCAN single point, 3 runs (6 atoms): from 3 s (36 k-points) to 5 s (256 k-points) on 4 vCPUs (AMD EPYC), summing to 13 s.", "r²SCAN relaxation, 2 runs (6 atoms): 10 s (294 k-points, 4 steps) and 12 s (64 k-points, 8 steps) on 4 vCPUs (AMD EPYC).", "PBE0 relaxation, 2 runs (6 atoms): 12 s (36 k-points, 2 steps) and 93 s (75 k-points, 12 steps) on 16 vCPUs (AMD EPYC).", "r²SCAN single point with band energies, 2 runs (6 atoms, 64 k-points): 4 s (bands at 26 k-points) and 5 s (bands at 63 k-points) on 4 vCPUs (AMD EPYC).", "PBE0 single point with band energies (6 atoms, 64 k-points, bands at 2 k-points): 10 s on 16 vCPUs (AMD EPYC).", "Together these used 34 vCPU-minutes."]}}